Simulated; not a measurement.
{"formula": "Sr4AuIn", "space_group": "C2/c", "property": "orbital make-up of the electronic states", "method": {"name": "r²SCAN, with Löwdin's projections of the states", "program": "our DFT code", "known_error": "In our tests on 61 crystals, our DFT code and VASP agreed within 0.05 eV on a centre and 1 point on a share nine times in ten, but another choice of orbitals often changes a share by 10 to 60% of itself, and typically moves a centre by 0.1 eV, or by 0.3 for an early metal's d and 0.7 for a metal's p."}, "notes": ["Our DFT code projects the states on free atoms' orbitals, made orthogonal by Löwdin's method, and our own script averages over energy, so counts and shares are approximate.", "A shell's centre is the mean energy of the middle 80% of its filled states, over all its element's atoms, and its marks are the means around their 10% and 90% points. Its count includes its share of the bonds, so a formally empty shell has one too.", "Energies are from the Fermi level, and states are counted down to −12 eV, or −17 for In 5s and In 5p. A shell may have gaps between its marks, so its centre is a mean and needn't be a level. Weight in a distant band can pull a mark far out, and the centre too.", "Densities of states are of both spins, and are converged to about 5%, except beside narrow peaks and in dips. Those at the Fermi level are averaged over about 0.1 eV, so beside a steep edge they take in its tail.", "The rest of the states lies in shells that aren't named, such as most elements' outer s, or in no orbital, as between the atoms. Most metals' empty p shells aren't projected on, so their neighbours' counts and shares take in part of that weight.", "The empty d shell of Sr is projected on for the shares, and not for the counts.", "The d shell of Sr is wide enough to take in part of the neighbours' states, so its weight at the Fermi level can be too high.", "These states are calculated without spin–orbit coupling, which would split Au 5d and In 5p."], "structure": {"cell": {"a": 10.276, "b": 15.162, "c": 7.382, "beta": 123.34}, "sites": [["Sr", "8f", 0.1207, 0.1782, 0.0872], ["Sr", "8f", 0.2062, 0.4423, 0.2769], ["Au", "4e", 0, 0.0036, 0.25], ["In", "4e", 0, 0.6345, 0.25]], "relaxed_in": "r²SCAN", "starting_structure": "a calculated one from the Alexandria database"}, "values": {"filled_shells": {"Au 5d": {"electrons_per_atom": 9.9, "centre_eV": -4.69, "lower_mark_eV": -4.9, "upper_mark_eV": -4.5}, "In 5s": {"electrons_per_atom": 1.7, "centre_eV": -5.15, "lower_mark_eV": -5.6, "upper_mark_eV": -3.0}, "In 5p": {"electrons_per_atom": 3.6, "centre_eV": -0.94, "lower_mark_eV": -1.9, "upper_mark_eV": -0.2}}, "states_at_the_fermi_level_per_eV_per_atom": 0.85, "mean_states_per_eV_per_atom_in_ranges_from_the_fermi_level": {"−1.5 to 0 eV": 0.62, "−0.3 to 0 eV": 0.89, "0 to 0.3 eV": 0.84, "0 to 1.5 eV": 0.96}, "shares_at_the_fermi_level_percent": {"Sr 4d": 53, "In 5p": 23, "In 5s": 1, "Au 5d": 1, "the rest": 22}, "states_at_the_fermi_level_per_eV_per_atom_of_its_element": {"Sr 4d": 0.68, "Au 5d": 0.029, "In 5s": 0.034, "In 5p": 1.18}}, "ground_state": {"method": "r²SCAN", "program": "our DFT code", "energy_above_hull_meV_per_atom": 64, "magnetic_order": "none"}, "notes_on_the_results": {"notes": ["Within 1.5 eV of the Fermi level the density of states, per eV and atom and averaged over about 0.1 eV, is highest (1.12) at +0.60 eV. Within 1.5 eV of the Fermi level it is lowest (0.45) at −1.35 eV."]}, "run_times": {"this_property": ["Our DFT code, r²SCAN single point with density of states, 2 runs (12 atoms, 6×6×6 k-mesh, 10×10×10 k-mesh for the density of states): 2.3 to 3.0 min each on 16 vCPUs (Intel Xeon).", "Of these, the runs added for the analysis of the shells (methods run: r²SCAN) used 37 vCPU-minutes.", "Of these, the runs added for the analysis of the Fermi level (methods run: r²SCAN) used 48 vCPU-minutes.", "A calculation may also rest on runs that weren't added for it."]}}